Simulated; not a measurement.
{"formula": "YCr4Al8", "space_group": "I4/mmm", "property": "surface energy and work function", "of": {"face": "(1 0 0)", "terminations": ["YAl4, with Al at 1.36 Å beneath it as cut", "Al, with Al at 0.67 Å and 4 Cr at 0.89 Å beneath it as cut"]}, "method": {"name": "r²SCAN on a slab", "program": "dft", "known_error": "In our r²SCAN tests on four faces of Fe and Ni, work functions were 0.25 to 1.0 eV too low, and Fe's mean surface energy matched measurement; other magnets' are untested."}, "notes": ["The slab was started in the crystal's magnetic order, and no other was tried at the face.", "The surface stress is rough: in our test on one face of a metal, it went from 0.8 to 1.9 N/m with the mesh and the thickness.", "The moments are sizes, for each element's outermost atoms, however deep those lie. Each is within a sphere whose radius is about 0.4 of its atom's shortest bond, so a change in that bond at the face changes the value by that alone.", "The cut breaks 23.5 Al–Al (2.73 to 3.23 Å), 17.1 Cr–Al (2.61 to 2.75 Å), 8.5 Y–Cr (3.44 Å) and 6.4 Y–Al (3.14 to 3.30 Å) bonds per nm², for the two new faces together.", "The slab's two sides differ, so its energy and stress are their means, and any pair of numbers is in the order of the terminations.", "The slab is bare and stoichiometric. A learned potential (PET-OMat) chose its cut and starting positions, from which r²SCAN relaxed it, with its middle held. A reconstruction may have been missed, and no other thickness was tried.", "The remaining notes are on the crystal's structure and ground state.", "r²SCAN can give a metal moments that are too large, or that the real one lacks, and can choose the wrong order."], "values": {"mean_surface_energy_J_per_m2": 1.5, "work_function_eV": [4.26, 4.57], "mean_tensile_surface_stress_averaged_over_directions_N_per_m": 0.9, "outer_atoms_move_out_from_slab_middle_A": [{"Al": 0.04, "Y": -0.08}, {"Al": -0.09}], "moment_within_spheres_of_topmost_atoms_μB": [{"Cr": 2.89}, {"Cr": 3.18}], "their_moment_within_spheres_in_the_crystal_μB": [{"Cr": 2.89}, {"Cr": 2.89}]}, "structure": {"cell": {"a": 9.014, "c": 5.191}, "sites": [["Y", "2a", 0, 0, 0], ["Cr", "8f", 0.25, 0.25, 0.25], ["Al", "8i", 0.3487, 0, 0], ["Al", "8j", 0.2742, 0.5, 0]], "relaxed_in": "r²SCAN", "starting_structure": "a calculated one from the Materials Project", "slab": {"atoms": 52, "thickness_A": 18.0, "surface_cell": {"a": 5.19, "b": 9.01, "gamma": 90.0}}}, "ground_state": {"method": "r²SCAN", "program": "dft", "energy_above_hull_meV_per_atom": 0, "magnetic_order": "antiferromagnetic"}, "run_times": {"this_property": ["The learned potential PET-OMat, first guess at the structure, which DFT may not use (26 atoms): 8 s on 4 vCPUs (AMD EPYC).", "The learned potential PET-OMat, screening and relaxations of candidate slabs, 4 runs: from 56 s (at most 96 atoms, 1 face) to 3.3 min (at most 200 atoms, 6 faces) on 16 vCPUs, summing to 6.6 min.", "r²SCAN relaxation in a fixed cell, 5 runs (spin-polarised, cell with vacuum): from 83 s (52 atoms, 21 k-points, 6 steps) to 7.8 min (78 atoms, 16 k-points, 6 steps) on 16 vCPUs, summing to 18 min.", "r²SCAN single point, 8 runs (spin-polarised): from 64 s (26 atoms, 540 k-points) to 4.0 min (78 atoms, 36 k-points, cell with vacuum) on 16 vCPUs, summing to 17 min.", "Together these used 11 vCPU-hours.", "These runs were for 5 cuts of its faces together."]}}